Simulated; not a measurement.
{"formula": "C10H20O6", "space_group": "P2_1", "property": "spin–orbit splittings at the band edges", "method": {"name": "r²SCAN with spin–orbit coupling", "program": "dft", "known_error": "In our tests on 11 semiconductors with no atom heavier than tellurium, r²SCAN's split-off energies were typically 5% under the measured ones (in Carrier and Wei, arXiv:cond-mat/0403409), while its gaps are usually too narrow, and its spin splittings have had only one test against measurement (Sakano et al., arXiv:1205.3005)."}, "notes": ["The bands, and so the gap, were made self-consistent with spin–orbit coupling, with no atom moved.", "Coordinates of k are in the reciprocal axes of the conventional cell.", "The remaining notes are on the crystal's structure and ground state.", "In a crystal of molecules, the gap in r²SCAN+rVV10 was typically 35 to 45% narrower than by G₀W₀ in our tests."], "structure": {"cell": {"a": 5.779, "b": 8.364, "c": 12.155, "beta": 103.6}, "sites": [["C", "2a", 0.022, 0.0061, 0.2687], ["C", "2a", 0.0269, 1, 0.8442], ["C", "2a", 0.0282, 0.8736, 0.4349], ["C", "2a", 0.0384, 0.3276, 0.7552], ["C", "2a", 0.1146, 0.7813, 0.1633], ["C", "2a", 0.1884, 0.6064, 0.1588], ["C", "2a", 0.2237, 0.388, 0.5491], ["C", "2a", 0.2063, 0.8381, 0.544], ["C", "2a", 0.2271, 0.0378, 0.2112], ["C", "2a", 0.3967, 0.5589, 0.254], ["H", "2a", 0.0105, 0.8126, 0.0779], ["H", "2a", 0.0123, 0.3776, 0.1353], ["H", "2a", 0.07, -0.0003, 0.7615], ["H", "2a", 0.1274, 0.5873, 0.7638], ["H", "2a", 0.1832, 0.041, 0.9069], ["H", "2a", 0.1266, 0.5925, -0.0084], ["H", "2a", 0.1518, 0.732, 0.5833], ["H", "2a", 0.2279, 0.3064, 0.7911], ["H", "2a", 0.2113, 0.9397, 0.6006], ["H", "2a", 0.2332, 0.4843, 0.4898], ["H", "2a", 0.2698, 0.1731, 0.0847], ["H", "2a", 0.2711, 0.2754, 0.5146], ["H", "2a", 0.3521, 0.4112, 0.629], ["H", "2a", 0.3734, 0.1048, 0.2651], ["H", "2a", 0.3548, 0.5795, 0.3355], ["H", "2a", 0.3823, 0.8208, 0.5281], ["H", "2a", 0.4356, 0.4323, 0.2457], ["H", "2a", 0.4275, 0.3907, 0.0442], ["H", "2a", 0.4436, 0.7421, 1], ["H", "2a", 0.4452, 0.128, 0.749], ["O", "2a", 0.0391, 0.7539, 0.3526], ["O", "2a", 0.1019, 0.0166, 0.3877], ["O", "2a", 0.1366, 0.1181, 0.1093], ["O", "2a", 0.269, 0.5856, 0.0546], ["O", "2a", 0.3177, 0.8849, 0.1924], ["O", "2a", 0.4755, 0.2792, 0.0573]], "relaxed_in": "r²SCAN+rVV10", "starting_structure": "a measured one from the Crystallography Open Database"}, "values": {"r²SCAN_gap_without_the_coupling_eV": 6.04, "r²SCAN_gap_with_the_coupling_eV": 6.04, "valence_top_at": "near k = (0, 0.33, 0)", "conduction_bottom_at": "Γ", "valence_spin_splitting_meV": 0, "conduction_spin_splitting_meV": 0, "conduction_spin_splitting_coefficient_α_eV_Å": "under 0.05"}, "ground_state": {"method": "r²SCAN+rVV10", "program": "dft", "energy_above_hull_meV_per_atom": 149, "magnetic_order": "none"}, "notes_on_the_results": {"notes": ["Without the coupling, neither edge is a threefold level that lies clear of the other bands, so no split-off energy is given.", "Spins at the valence edge: the band's two branches lie within 1 meV of each other. The edge lies 0.125 Å⁻¹ from the zone-boundary point k = (0, 0.5, 0), where time reversal makes them meet, and 3.3 meV higher than the band there. That is more than the splitting, so the edge has been moved by something else, and no linear coefficient describes it.", "Spins at the conduction edge: the band's two branches lie within 1 meV of each other. Near Γ they have no splitting that is linear in k, or one with a coefficient under 0.05 eV Å.", "The remaining notes are on the crystal's structure and ground state.", "Its volume ends 8% smaller than in the measured structure from which it began. The calculation leaves out thermal and zero-point expansion."]}, "run_times": {"this_property": ["r²SCAN single point, 2 runs (72 atoms): 5 s (16 k-points) and 13 s (72 k-points) on 16 vCPUs (AMD EPYC).", "r²SCAN single point with band energies, 2 runs (72 atoms, 16 k-points): 27 s (bands at 15 k-points) and 30 s (bands at 54 k-points) on 16 vCPUs (Intel Xeon).", "r²SCAN+SOC single point with band energies (72 atoms, 16 k-points, with a search for the band edges over many further k-points): 3.1 min on 16 vCPUs (Intel Xeon).", "Together these used 69 vCPU-minutes."]}}